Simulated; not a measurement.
{"formula": "Na3Y2CrO6", "space_group": "C2/m", "property": "magnetic ground state among collinear orders", "method": {"name": "r²SCAN+U (U = 1 eV on Cr)", "program": "dft", "known_error": "On oxides and halides with a U in our tests, it told rightly whether a magnet has a net moment or is an antiferromagnet in 158 of 184, missed measured ordered moments by 0.3 μB on average, and gave an order to 10 of 11 that really have none. Its competing phases and elements may have used any of our builds. Put on one zero, their energies agreed within 0.13 meV per atom in nine of ten, but about one magnetic run in fifty ended in another state."}, "notes": ["The moments are spins alone, and a site's is that within a sphere whose radius is about 0.4 of its atom's shortest bond.", "In our tests on oxides, the gap in r²SCAN with a U missed measured ones by 0.5 eV on average, and was about as often too wide as too narrow."], "caution": "Some of these results are doubtful; see the notes after them.", "values": {"magnetic_order": "ferromagnetic", "kind_of_order_is_decided_in_this_method": false, "net_moment_μB_per_formula_unit": 3.0, "magnetisation_T": 0.23, "site_moments_μB": {"Cr": 2.52}, "list_of_orders": [{"order": "spins opposed in none of the Cr–Cr pairs at 5.65 Å, all at 5.76 Å and all at 6.65 Å", "energy_meV_per_magnetic_atom": -0.1}, {"order": "parallel spins", "energy_meV_per_magnetic_atom": 0}, {"order": "spins opposed in 2/3 of the Cr–Cr pairs at 5.65 Å, none at 5.76 Å and all at 6.65 Å", "energy_meV_per_magnetic_atom": 0.6}, {"order": "spins opposed in 2/3 of the Cr–Cr pairs at 5.65 Å, all at 5.76 Å and all at 6.65 Å", "energy_meV_per_magnetic_atom": 0.7}]}, "structure": {"cell": {"a": 5.647, "b": 9.8, "c": 5.763, "beta": 108.69}, "sites": [["Na", "2a", 0, 0, 0], ["Na", "4g", 0, 0.3445, 0], ["Y", "4h", 0, 0.1671, 0.5], ["Cr", "2d", 0, 0.5, 0.5], ["O", "4i", 0.2589, 0, 0.705], ["O", "8j", 0.2224, 0.3462, 0.7092]], "relaxed_in": "r²SCAN+U (U = 1 eV on Cr)", "starting_structure": "a calculated one from the Alexandria database"}, "ground_state": {"method": "r²SCAN+U", "program": "dft", "energy_above_hull_meV_per_atom": 63}, "notes_on_the_results": {"notes": ["By their coarse meshes of k-points, the list's energies can be several meV off.", "The lowest orders that were compared lie within 1 meV per magnetic atom of each other, so in this method the crystal would order only below about 10 K, if at all, unless other pairs of spins couple more strongly.", "The magnetic order is undecided, since the lowest states are too close to rank with confidence. One of them has opposed spins and no net moment, and the values are for another.", "No state is clearly lower than this one, of those found from seven collinear starts. The list's distances and energies, per Cr, are from rougher runs with fewer k-points, on the structure relaxed from parallel spins. With the full k-points, and relaxed only where that promised a gain, the best other state lies 0.1 meV per Cr lower. That is so slight that parallel spins are shown by convention. The gap depends on the order: in r²SCAN+U and on the same k-points, another state, with opposed spins and no net moment, has a gap that is 0.20 eV wider. The list leaves out further states, from +0.8 up."]}}